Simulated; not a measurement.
{"formula": "La3NSe3", "space_group": "C2/m", "property": "electric field gradients and quadrupole couplings", "method": {"name": "r²SCAN+rVV10", "program": "dft", "known_error": "In our tests on 74 crystals, 83 quadrupole couplings of various elements lay typically 10% from the measured ones, and within 25% four times in five, though small ones can be far off."}, "notes": ["The gradients are for atoms at rest. Vzz is the tensor's principal value of largest size. A coupling is the size of eQVzz/h, for the isotope's tabulated quadrupole moment Q (Stone, IAEA, INDC(NDS)-0833, 2021). A site's number counts its element's sites in the structure's order.", "The remaining notes are on the crystal's structure and ground state.", "The gap in r²SCAN+rVV10 is typically 20 to 30% too narrow, by our tests."], "caution": "Some of these results are doubtful; see the notes after them.", "structure": {"cell": {"a": 8.325, "b": 12.501, "c": 7.45, "beta": 100.78}, "sites": [["La", "4i", 0.1043, 0, 0.3189], ["La", "8j", 0.1936, 0.3507, 0.2241], ["N", "4i", 0.179, 0, 0.6478], ["Se", "4g", 0, 0.1651, 0], ["Se", "4h", 0, 0.2426, 0.5], ["Se", "4i", 0.3933, 0, 0.1544]], "relaxed_in": "r²SCAN+rVV10", "starting_structure": "a calculated one from the Alexandria database"}, "values": {"sites": {"La1": {"Vzz_1e21_V_per_m2": 24.9, "asymmetry": 0.76, "isotope": "139La", "quadrupole_coupling_size_MHz": 124, "highest_NQR_line_MHz": 24.9}, "La2": {"Vzz_1e21_V_per_m2": -18.8, "asymmetry": 0.26, "isotope": "139La", "quadrupole_coupling_size_MHz": 93.5, "highest_NQR_line_MHz": 19.9}, "N": {"Vzz_1e21_V_per_m2": 1.46, "asymmetry": 0.62, "Vzz_axis": "at 84° to its shortest bond (to La)", "isotope": "14N", "quadrupole_coupling_size_MHz": 0.721, "highest_NQR_line_MHz": 0.653}, "Se1": {"Vzz_1e21_V_per_m2": 5.12, "asymmetry": 0.29}, "Se2": {"Vzz_1e21_V_per_m2": -3.13, "asymmetry": 0.84}, "Se3": {"Vzz_1e21_V_per_m2": -11.3, "asymmetry": 0.32}}}, "ground_state": {"method": "r²SCAN+rVV10", "program": "dft", "energy_above_hull_meV_per_atom": 65, "magnetic_order": "none"}, "notes_on_the_results": {"notes": ["By Löwdin's projections, N's p orbital along the axis of Vzz holds 1.36 electrons, and the two across it 1.36 each on average. These counts move charge from anions to cations, so they compare only between sites with like neighbours, and to about 0.03 electron. In our tests an imbalance of under 0.2 electron followed the gradient poorly.", "Where the asymmetry is near 1, Vzz's sign and axis say little.", "The remaining notes are on the crystal's structure and ground state.", "The crystal lies 65 meV per atom above another structure of this formula, one built by analogy with a form of Pr₃NSe₃, in space group Pnma."]}, "run_times": {"this_property": ["r²SCAN+rVV10 single point with electric field gradients (14 atoms, 5×5×5 k-mesh): 12 s on 16 vCPUs (AMD EPYC).", "r²SCAN+rVV10 single point (14 atoms, 5×5×5 k-mesh): 18 s on 16 vCPUs (AMD EPYC).", "Together these used 8.0 vCPU-minutes."]}}